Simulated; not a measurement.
{"formula": "Na2PaUO6", "space_group": "P2_1/c", "property": "effective masses", "method": {"name": "r²SCAN without spin–orbit coupling or phonons, as the bare bands' conductivity masses, averaged over each edge's carriers at 300 K", "program": "The DFT code and BoltzTraP2 26.3.1"}, "notes": ["A carrier's mass is the harmonic mean over directions.", "The distance to the next band is the least at one k-point, among the states within 0.1 eV of the edge.", "A density-of-states mass is that of one band with both spins which would hold as many carriers.", "The moments are held in their order, which a real crystal may have lost at 300 K. Another order, even of nearly the same energy, can halve or double a heavy mass.", "Values are capped at 50 mₑ. A heavier mass is only rough, and the interpolation's noise can make it far too light.", "In reality an actinide's 5f bands are much changed by spin–orbit coupling and by correlation, which are left out, so the figures for any edge that is made of them are only a rough guide.", "The remaining notes are on the crystal's structure and ground state.", "Few compounds of Pa have been made, so a missing competing phase is likelier than usual.", "A partly filled 5f shell has several states in r²SCAN, and a calculation can end in one that is up to 0.1 eV per atom above the lowest, with another gap and another ranking of the magnetic orders.", "The ground state's moments on uranium are the spins alone, without the orbital moments that spin–orbit coupling brings. The real moments on uranium, and their order, may be quite different, or they may vanish.", "r²SCAN puts the filled 5f levels of uranium too high and the empty ones too low, so the real gap may be much wider than r²SCAN's, as it was by 1.5 to 2 eV in our tests of three dioxides.", "With spin–orbit coupling a gap in r²SCAN is usually too narrow, so it needn't be nearer the real one than the gap without.", "r²SCAN can choose the wrong magnetic order, or give one to a crystal that really has none."], "caution": "Some of these results are doubtful; see the notes after them.", "structure": {"cell": {"a": 5.782, "b": 5.942, "c": 10.122, "beta": 124.77}, "sites": [["Na", "4e", 0.2564, 0.0358, 0.7497], ["Pa", "2a", 0, 0, 0], ["U", "2d", 0.5, 0, 0.5], ["O", "4e", 0.15, 0.038, 0.2515], ["O", "4e", 0.2497, 0.6969, 0.053], ["O", "4e", 0.36, 0.1995, 0.0536]], "relaxed_in": "r²SCAN", "starting_structure": "a calculated one from the Alexandria database"}, "values": {"electron_mass_mₑ": 5.1, "electron_masses_by_direction_mₑ": {"at 10° from the normal to the ab plane": 4.5, "at 10° from a": 5.5, "along b": 5.5}, "electron_density_of_states_mass_mₑ": 6.9, "effective_density_of_conduction_states_at_300_K_per_cm3": 4.5e+20, "conduction_bottom_at": "Γ", "distance_to_the_next_conduction_band_of_its_spin_eV": 0.0, "distance_to_the_conduction_bottom_of_the_other_spin_eV": 0.07, "hole_mass_mₑ": "over 50", "hole_masses_by_direction_mₑ": {"along b": "over 50", "at 15° from the normal to the bc plane": "over 50", "at 15° from c": "over 50"}, "hole_density_of_states_mass_mₑ": 33, "effective_density_of_valence_states_at_300_K_per_cm3": 4.8e+21, "valence_top_at": "Γ", "distance_to_the_next_valence_band_of_its_spin_eV": 0.0, "distance_to_the_valence_top_of_the_other_spin_eV": 1.76}, "ground_state": {"method": "r²SCAN", "program": "dft", "energy_above_hull_meV_per_atom": 11, "magnetic_order": "ferromagnetic", "kind_of_order_is_decided_in_this_method": false}, "notes_on_the_results": {"notes": ["Holes, whose edge lies at Γ: 720 mₑ along b, 760 at 15° from the normal to the bc plane and 830 at 15° from c, with a harmonic mean of 770. Their density-of-states mass, that of one band with both spins which would hold as many carriers as all their valleys do, is 33.1 mₑ. At the edge's own wavevector, the next band of its spin lies 0.02 eV lower. Among the states within 0.1 eV of the edge, that vertical distance falls to zero. The other spin's edge lies about 1.76 eV lower.", "The gap of these bands, 1.73 eV, is well under HSE06's, 3.89, so their edges may be other states than the real ones, or have other shapes.", "The remaining notes are on the crystal's structure and ground state.", "The magnetic order is undecided, since the lowest states are too close to rank with confidence."], "on_the_method": {"known_error": "We have no test on magnets or on bands as narrow as its electrons' and holes', whose masses depend strongly on the functional, and whose real carriers often hop as small polarons."}}, "run_times": {"this_property": ["r²SCAN single point with band energies, 6 runs (20 atoms, 150 k-points, spin-polarised): from 27 s (bands at 1 k-point) to 79 s (bands at 288 k-points) on 16 vCPUs, summing to 5.4 min.", "BoltzTraP2, band interpolation and Boltzmann transport (20 atoms, 27 bands, 496 irreducible k-points): 10 s on 4 vCPUs (AMD EPYC).", "Together these used 87 vCPU-minutes."]}}